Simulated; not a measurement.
{"formula": "Fr2MnPo2", "space_group": "Ibam", "property": "effective masses", "method": {"name": "r²SCAN+rVV10 without spin–orbit coupling or phonons, as the bare bands' conductivity masses, averaged over each edge's carriers at 300 K", "program": "The DFT code and BoltzTraP2 26.3.1"}, "notes": ["A carrier's mass is the harmonic mean over directions.", "The distance to the next band is the least at one k-point, among the states within 0.1 eV of the edge.", "Spin–orbit coupling on its heavy atoms can change the masses markedly.", "The moments are held in their order, which a real crystal may have lost at 300 K. Another order, even of nearly the same energy, can halve or double a heavy mass.", "Values are capped at 50 mₑ. A heavier mass is only rough, and the interpolation's noise can make it far too light.", "Coordinates of k are in the reciprocal axes of the conventional cell.", "The remaining notes are on the crystal's structure and ground state.", "Nearly all the compounds of Fr and Po from which the hull is built are copies of like elements' compounds, so a missing competing phase is likelier than usual.", "Without spin–orbit coupling, the gap in r²SCAN+rVV10 of a compound of Pb, Bi or Po can be far wider than the real one, as it is in PbTe and Bi₂Te₃.", "With spin–orbit coupling a gap in r²SCAN+rVV10 is usually too narrow, so it needn't be nearer the real one than the gap without.", "r²SCAN+rVV10 can choose the wrong magnetic order, or give one to a crystal that really has none."], "caution": "Some of these results are doubtful; see the notes after them.", "values": {"electron_mass_mₑ": 0.22, "electron_masses_by_direction_mₑ": {"along c": 0.21, "along a": 0.22, "along b": 0.22}, "electron_density_of_states_mass_mₑ": 0.21, "effective_density_of_conduction_states_at_300_K_per_cm3": 2.4e+18, "conduction_bottom_at": "Γ", "distance_to_the_next_conduction_band_of_its_spin_eV": 0.9, "hole_mass_mₑ": 3.8, "hole_masses_by_direction_mₑ": {"along a": 2.2, "along c": 3.0, "along b": "over 50"}, "hole_density_of_states_mass_mₑ": 6.1, "effective_density_of_valence_states_at_300_K_per_cm3": 3.8e+20, "valence_top_at": "zone-boundary point k = (0, 0.5, 0.5)", "distance_to_the_next_valence_band_of_its_spin_eV": 0.05}, "structure": {"cell": {"a": 8.172, "b": 15.785, "c": 7.33}, "sites": [["Fr", "8j", 0.1691, 0.3545, 0], ["Mn", "4a", 0, 0, 0.25], ["Po", "8j", 0.1816, 0.1006, 0]], "relaxed_in": "r²SCAN+rVV10", "starting_structure": "a guess, made by putting other elements into another crystal's structure, with its cell estimated from like compounds, by learned potentials and a fit to DFT's volumes"}, "ground_state": {"method": "r²SCAN+rVV10", "program": "dft", "energy_above_hull_meV_per_atom": 0, "magnetic_order": "antiferromagnetic"}, "notes_on_the_results": {"notes": ["Holes, whose edge lies at the zone-boundary point k = (0, 0.5, 0.5): 2.25 mₑ along a, 2.95 along c and 110 along b, with a harmonic mean of 3.78. Their density-of-states mass, with all bands and valleys, is 6.13 mₑ. At the edge's own wavevector, the next band of its spin lies 0.15 eV lower. Among the states within 0.1 eV of the edge, that vertical distance falls to about 0.05 eV."], "on_the_method": {"known_error": "We have no test on magnets or on bands as narrow as its holes', whose masses depend strongly on the functional, and whose real carriers often hop as small polarons."}}, "run_times": {"this_property": ["r²SCAN+rVV10 single point with band energies, 7 runs (10 atoms, 75 k-points, spin-polarised): from 83 s (bands at 1 k-point) to 7.1 min (bands at 320 k-points) on 16 vCPUs (Intel Xeon), summing to 29 min.", "BoltzTraP2, band interpolation and Boltzmann transport (10 atoms, 10 bands, 405 irreducible k-points): 11 s on 4 vCPUs (AMD EPYC).", "Together these used 7.7 vCPU-hours."]}}